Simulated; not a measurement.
{"formula": "Fe(SeO3)F", "space_group": "P2_1/c", "property": "altermagnetism and spin splitting", "method": {"name": "r²SCAN+U (U = 2.5 eV on Fe)", "program": "dft", "known_error": "Its classing of a given order agreed with a second analysis for all 137 antiferromagnets in our tests, so it is as sure as the calculated order and structure."}, "notes": ["The remaining notes are on the crystal's structure and ground state.", "In our tests on oxides, the gap in r²SCAN with a U missed measured ones by 0.5 eV on average, and was about as often too wide as too narrow.", "r²SCAN+U can choose the wrong magnetic order, or give one to a crystal that really has none."], "structure": {"cell": {"a": 5.008, "b": 5.191, "c": 12.386, "beta": 105.5}, "sites": [["Fe", "4e", 0.1179, 0.2456, 0.0727], ["Se", "4e", 0.3184, 0.1438, 0.335], ["O", "4e", 0.0897, 0.0774, 0.21], ["O", "4e", 0.1129, 0.0613, 0.4243], ["O", "4e", 0.4821, 0.1253, 0.6523], ["F", "4e", 0.2371, 0.5645, 0.5075]], "relaxed_in": "r²SCAN+U (U = 2.5 eV on Fe)", "starting_structure": "a measured one from the Crystallography Open Database"}, "values": {"is_altermagnet": false, "largest_spin_moment_within_a_sphere_μB": 4.0, "best_other_order_less_best_altermagnet_meV_per_magnetic_atom": -14}, "ground_state": {"method": "r²SCAN+U", "program": "dft", "energy_above_hull_meV_per_atom": 0, "magnetic_order": "antiferromagnetic"}, "notes_on_the_results": {"notes": ["In the calculated order, spins are opposed in all of the Fe–Fe pairs at 3.16 Å and in all at 3.24 Å. The real crystal's pattern can be another.", "It isn't an altermagnet, since a translation takes one spin's atoms to the other's, which makes the two spins' bands the same at every k-point. Of the orders that were searched, the best altermagnet lies 14 meV per Fe higher. That compares the best order of each sort on the structure and k-points of the search's rougher runs, and so leaves out what each gains by relaxing."]}}